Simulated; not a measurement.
{"formula": "Nb3Sb(PO4)6", "space_group": "Pc", "property": "Bader charges", "method": {"name": "r²SCAN, with Bader's analysis of the density", "program": "our DFT code", "known_error": "In our tests on over 100 crystals, our DFT code's and VASP's mean charges of an element differed by 0.01 e in the median, and by about 0.3 e at most, in perchlorates, where our DFT code's match a calculation with all the electrons."}, "notes": ["Sites are numbered by element in the order of the structure's list, and are given only where an element's atoms differ by 0.05 e or more.", "A Bader charge is not an oxidation state: in a salt it's usually smaller, and in an alloy it also counts how the atoms share the space.", "Our own script averages the atoms' charges, and gives any maximum of the density on a bond between two like atoms of a non-metal or metalloid to those atoms.", "The values leave out spin–orbit coupling.", "The remaining notes are on the crystal's structure and ground state.", "The gap in r²SCAN is typically 20 to 30% too narrow, by our tests."], "caution": "The crystal's structure or ground state is in some doubt; see the notes after the results.", "structure": {"cell": {"a": 8.658, "b": 8.936, "c": 14.926, "beta": 124.31}, "sites": [["Nb", "2a", 0, 0.2256, 0], ["Nb", "2a", 0.2252, 0.2089, 0.7304], ["Nb", "2a", 0.4997, 0.2787, 0.4984], ["Sb", "2a", 0.7313, 0.2773, 0.2354], ["P", "2a", 0.1272, 0.118, 0.4804], ["P", "2a", 0.3326, 0.363, 0.9717], ["P", "2a", 0.3773, 0.1402, 0.2588], ["P", "2a", 0.6195, 0.3426, 0.7623], ["P", "2a", 0.8225, 0.0017, 0.6031], ["P", "2a", 0.9066, 0.4877, 0.6142], ["O", "2a", -0.0212, 0.1182, 0.666], ["O", "2a", 0.0838, 0.3929, 0.6547], ["O", "2a", 0.1004, 0.0541, 0.9642], ["O", "2a", 0.1768, 0.3549, 0.9922], ["O", "2a", 0.2157, 0.1467, 0.6018], ["O", "2a", 0.1949, 0.1987, 0.1566], ["O", "2a", 0.2559, 0.282, 0.8628], ["O", "2a", 0.2751, 0.1656, 0.4587], ["O", "2a", 0.362, 0.4702, 0.4588], ["O", "2a", 0.3337, 0.0093, 0.7923], ["O", "2a", 0.4313, 0.2536, 0.3507], ["O", "2a", 0.47, 0.2852, 0.78], ["O", "2a", 0.512, 0.2908, 0.0597], ["O", "2a", 0.5302, 0.1232, 0.2404], ["O", "2a", 0.5652, 0.2941, 0.6489], ["O", "2a", 0.6374, 0.0882, 0.5367], ["O", "2a", 0.6343, 0.4921, 0.2774], ["O", "2a", 0.7313, 0.3872, 0.5439], ["O", "2a", 0.8023, 0.2578, 0.8469], ["O", "2a", 0.8299, 0.1011, 0.1849], ["O", "2a", 0.8483, 0.0819, 0.0218], ["O", "2a", 0.9101, 0.4419, 0.2063], ["O", "2a", 0.9016, 0.3942, 0.0362], ["O", "2a", 0.9475, 0.2012, 0.4116]], "relaxed_in": "r²SCAN", "starting_structure": "a calculated one from the Materials Project"}, "values": {"mean_charges_e": {"Nb": 3.03, "Sb": 2.26, "P": 3.91, "O": -1.45}, "charges_of_unlike_sites_e": {"O1": -1.44, "O2": -1.43, "O3": -1.43, "O4": -1.43, "O5": -1.44, "O6": -1.45, "O7": -1.42, "O8": -1.42, "O9": -1.44, "O10": -1.43, "O11": -1.41, "O12": -1.41, "O13": -1.51, "O14": -1.5, "O15": -1.45, "O16": -1.43, "O17": -1.51, "O18": -1.43, "O19": -1.41, "O20": -1.51, "O21": -1.44, "O22": -1.51, "O23": -1.41, "O24": -1.51}, "mean_basin_volumes_Å3": {"Nb": 8.9, "Sb": 15.9, "P": 2.8, "O": 16.8}}, "ground_state": {"method": "r²SCAN", "program": "our DFT code", "energy_above_hull_meV_per_atom": 0, "magnetic_order": "none"}, "notes_on_the_results": {"notes": ["The basins leave out 3% of the cell, where the density is under 0.001 electrons per bohr³.", "The remaining notes are on the crystal's structure and ground state.", "The crystal's relaxation moved far from the starting structure."]}, "run_times": {"this_property": ["Our DFT code, r²SCAN single point with Bader charges (68 atoms, 48 k-points): 2.0 min on 16 vCPUs (Intel Xeon)."]}}